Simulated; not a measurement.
{"formula": "LuH2", "space_group": "Fm-3m", "property": "relaxed structure and ground state", "method": {"name": "RPBE", "program": "dft", "in_general": "The crystal is relaxed with density functional theory in a plane-wave PAW code, using RPBE, a GGA functional, with spin. DFT starts from a learned potential's guess (PET-MAD or PET-OMat) where that lies near the starting structure, and from the starting structure too where the guess goes far. A few collinear magnetic orders are tried wherever a moment survives, and the relaxation keeps the starting symmetry unless such an order lowers it. All this is at 0 K, for perfectly ordered crystals, without zero-point energy, spin–orbit coupling, a Hubbard U or long-range dispersion forces."}, "structure": {"cell": {"a": 5.065}, "sites": [["Lu", "4a", 0, 0, 0], ["H", "8c", 0.25, 0.25, 0.25]], "relaxed_in": "RPBE", "starting_structure": "a measured one from the Crystallography Open Database", "before_relaxation": {"space_group": "Fm-3m", "cell": {"a": 5.033}, "sites": [["Lu", "4a", 0, 0, 0], ["H", "8c", 0.25, 0.25, 0.25]]}}, "values": {"volume_Å3_per_atom": 10.83, "density_g_per_cm3": 9.05, "formation_energy_eV_per_atom": -0.561, "band_gap_eV": 0.0, "magnetic_order": "none"}, "measured": ["Measured at an unlisted temperature: a = 5.033 Å (Wyckoff, Crystal Structures, volume 1, 1963; COD 9009021). The relaxed volume is 1.9% larger."], "notes_on_the_results": {"notes": ["Relaxed LuH₂: space group Fm-3m, 3 atoms in the primitive cell, 10.83 Å³ per atom, 9.05 g/cm³", "Neighbours: Lu has 8 H at 2.19 Å and 12 Lu at 3.58 Å [LuH₈ cube]. H has 4 Lu at 2.19 Å.", "Formation energy: −0.561 eV per atom, from hcp Lu (space group P6_3/mmc) and H₂ molecules.", "Magnetism: no moments. No lower state came from starting with parallel spins.", "Band gap (RPBE): none, so it is a metal. The density of states at the Fermi level, averaged over about 0.1 eV, is 0.20 per eV per atom."]}, "run_times": {"this_calculation": ["RPBE single point, 4 runs (3 atoms): from 3 s (10×10×10 k-mesh, spin-polarised, light settings) to 5 s (7×7×7 k-mesh, spin-polarised) on 4 vCPUs (Intel Xeon), summing to 14 s.", "RPBE relaxation, 2 runs (3 atoms): 5 s (11×11×11 k-mesh, 5 steps) and 6 s (19×19×19 k-mesh, 4 steps) on 4 vCPUs (Intel Xeon).", "RPBE single point with band energies (3 atoms, 11×11×11 k-mesh, bands at 199 k-points): 4 s on 4 vCPUs (Intel Xeon).", "Together these used 1.9 vCPU-minutes."]}}